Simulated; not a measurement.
{"formula": "La2CoAlO6", "space_group": "R-3", "property": "Seebeck coefficient against doping and temperature", "of": {"carriers": "holes"}, "method": {"name": "Boltzmann equation at a constant relaxation time, on HSE06's bands with spin–orbit coupling", "program": "The DFT code and BoltzTraP2 26.3.1", "known_error": "In our only tests with gaps over 1 eV in r²SCAN, on three oxides and TiCoSb, whose gaps reach 2.2 eV, it fell short of all 14 measured coefficients, typically by a third. Our tests had bands that were fitted to HSE06's levels at fewer k-points."}, "notes": ["Each mass is that of one parabolic band with as many holes and the same conductivity or Seebeck coefficient.", "The values without an axis are for grains of all orientations side by side.", "While one sign of carrier conducts, the coefficient depends on how the relaxation time changes with energy, and not on its length. The second set of values has scattering in proportion to the density of states, which in doped crystals missed measurements by more, nearly always falling short, and sometimes had the wrong sign.", "Doping only moves the Fermi level in the static crystal's bands, which is crude at 10²¹ per cm³. Phonon drag and polarons are left out, and whether the crystal can be so doped or so heated isn't calculated.", "The remaining notes are on the crystal's structure and ground state.", "In a compound of low-spin Fe, Co or Ni without moments, the gap in r²SCAN+U can be too wide as well as too narrow."], "caution": "Some of these results are doubtful; see the notes after them.", "structure": {"cell": {"a": 5.379, "c": 13.082}, "sites": [["La", "6c", 0, 0, 0.2498], ["Co", "3a", 0, 0, 0], ["Al", "3b", 0, 0, 0.5], ["O", "18f", 0.002, 0.4641, 0.2495]], "relaxed_in": "r²SCAN+U (U = 2.3 eV on Co)", "starting_structure": "a calculated one from the Alexandria database"}, "values": {"net_doping_per_cm3": [1e+18, 1e+19, 1e+20, 1e+21], "seebeck_coefficient_microvolt_per_K": {"300 K": [792, 593, 396, 203], "600 K": [864, 665, 467, 270], "900 K": [899, 700, 502, 304]}, "seebeck_coefficient_with_scattering_by_density_of_states_microvolt_per_K": {"300 K": [750, 552, 354, 160], "600 K": [827, 628, 430, 234], "900 K": [875, 676, 478, 281]}, "seebeck_coefficient_by_axis_microvolt_per_K": {"a": {"300 K": [801, 603, 405, 212], "600 K": [872, 674, 475, 278], "900 K": [905, 707, 508, 310]}, "c": {"300 K": [780, 581, 383, 190], "600 K": [851, 652, 454, 257], "900 K": [888, 689, 491, 293]}}, "conductivity_over_relaxation_time_1e18_per_ohm_m_s": {"300 K": [0.007, 0.07, 0.7, 6.7], "600 K": [0.0052, 0.052, 0.51, 5.0], "900 K": [0.004, 0.04, 0.4, 3.9]}, "conductivity_over_relaxation_time_by_axis_1e18_per_ohm_m_s": {"a": {"300 K": [0.006, 0.06, 0.6, 5.8], "600 K": [0.0047, 0.047, 0.47, 4.6], "900 K": [0.0038, 0.038, 0.38, 3.7]}, "c": {"300 K": [0.0091, 0.091, 0.9, 8.4], "600 K": [0.006, 0.06, 0.6, 5.7], "900 K": [0.0044, 0.044, 0.44, 4.2]}}, "fermi_level_below_the_valence_band_top_eV": {"300 K": [-0.18, -0.12, -0.06, 0.01], "600 K": [-0.42, -0.3, -0.18, -0.05], "900 K": [-0.67, -0.49, -0.31, -0.13]}, "conductivity_mass_in_electron_masses": {"300 K": [4.0, 4.0, 4.0, 4.2], "600 K": [5.5, 5.5, 5.5, 5.7], "900 K": [7.0, 7.0, 7.1, 7.2]}, "seebeck_mass_in_electron_masses": {"300 K": [10, 10, 10, 9.8], "600 K": [8.8, 8.8, 8.8, 8.6], "900 K": [7.7, 7.7, 7.7, 7.6]}, "highest_power_factor_over_relaxation_time_1e10_W_per_m_K2_s": {"300 K": 27, "600 K": 36, "900 K": 36}, "doping_at_that_power_factor_per_cm3": {"300 K": 1e+21, "600 K": 1e+21, "900 K": 1e+21}, "seebeck_coefficient_at_that_power_factor_microvolt_per_K": {"300 K": 203, "600 K": 270, "900 K": 304}, "gap_of_these_bands_eV": 3.98}, "ground_state": {"method": "r²SCAN+U", "program": "dft", "energy_above_hull_meV_per_atom": 0, "magnetic_order": "none"}, "notes_on_the_results": {"notes": ["HSE06's levels were calculated at every k-point. A rough fit to them, from r²SCAN's bands, served only to choose the first of those k-points.", "The bands have a gap of 3.98 eV, against a gap of 1.75 eV in r²SCAN with spin–orbit coupling. HSE06 places f bands only roughly, so these results would be unreliable if the narrow f bands of La lay near a band edge, which this calculation doesn't tell.", "Within 0.3 eV of their top, the valence bands have maxima at the zone-boundary point k = (0, 0.5, 1) (3 valleys), at a point near k = (0.33, −0.3, 0.6) (6 valleys, 0.11 eV lower) and at the zone-boundary point k = (0, 0.5, 1) (3 valleys, 0.29 eV lower). Here k is in the reciprocal axes of the conventional cell. Valleys with a barrier of under 15 meV between them count as one. Where two bands cross, the interpolation can make the crossing look like a valley.", "The sums count the calculated bands' states within 1.2 eV of the band edges, with BoltzTraP2's limit on the Fermi function's argument (fd._FD_XMAX) set to 60. For the second set, our script finds the mean squared velocity at each energy in bins of 0.005 meV, on up to eight randomly shifted k-meshes.", "BoltzTraP2 interpolated the bands from 204 k-points that symmetry leaves distinct, and misses further points near the edges by about 1 meV. As a check, the sums were repeated with those further points in the interpolation, with other random shifts. That changes the given tables of Seebeck coefficients and conductivities by 1% or less, with a coefficient's size taken as at least 86 μV/K and at most 500.", "The highest power factor is sought among the dopings of 10¹⁷ to 10²¹ per cm³ that give the coefficient the carriers' own sign, and leave the Fermi level within 0.5 eV of the gap. At 300, 600 and 900 K it is still rising at one of those limits.", "The remaining notes are on the crystal's structure and ground state.", "In its magnetic order, a distortion shifts atoms by up to 0.02 Å, which is averaged out in the structure that is given."]}, "run_times": {"this_property": ["r²SCAN single point, 2 runs (10 atoms): 7 s (98 k-points) and 13 s (7×7×7 k-mesh) on 4 vCPUs (AMD EPYC).", "r²SCAN single point with band energies, 2 runs (10 atoms, 98 k-points): 6 s (bands at 7 k-points) and 10 s (bands at 91 k-points) on 4 vCPUs (AMD EPYC).", "r²SCAN+SOC single point with band energies, 4 runs (10 atoms, 98 k-points): from 10 s (bands at 10 k-points) to 26 s (bands at 113 k-points) on 16 vCPUs (Intel Xeon), summing to 75 s.", "Gaussian-process model of a hybrid's correction to the bands, 5 runs: 2 s each on 4 vCPUs (AMD EPYC), summing to 10 s.", "HSE06+SOC single point with band energies, 4 runs (10 atoms, 50 k-points, light settings): from 42 s (bands at 17 k-points) to 1.7 min (bands at 22 k-points) on 16 vCPUs, summing to 4.7 min.", "HSE06+SOC single point with band energies, 2 runs (10 atoms, 50 k-points, bands at 149 k-points, light settings): 7.2 to 8.8 min each on 16 vCPUs (Intel Xeon).", "BoltzTraP2, band interpolation and Boltzmann transport, 2 runs (10 atoms, 11 bands): 21 s (236 irreducible k-points) and 27 s (204 irreducible k-points) on 4 vCPUs (AMD EPYC).", "BoltzTraP2, band interpolation and search for valleys (10 atoms, 11 bands, 204 irreducible k-points): 3 s on 4 vCPUs (AMD EPYC).", "Together these used 6.0 vCPU-hours."]}}